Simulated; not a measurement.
{"formula": "Ba3Y2ReO9", "space_group": "P-3m1", "property": "relaxed structure and formation energy", "method": {"name": "r²SCAN", "program": "dft", "known_error": "On oxides and halides in our tests, it missed measured formation enthalpies by 0.07 eV per atom and volumes by 1% on average. Its competing phases and elements may have used any of our builds. Put on one zero, their energies agreed within 0.13 meV per atom in nine of ten, but about one magnetic run in fifty ended in another state."}, "notes": ["A learned potential took the relaxation's first steps, and DFT finished it. No distortion of lower symmetry was looked for, except any that an order of spins or orbitals brings, so the crystal may be unstable against one.", "The values with spin–orbit coupling rest on a further run, with no atom moved and the spins started along c. All the others leave it out.", "The hull is built from a list of measured and predicted phases of these elements, in the same method. Most of those were relaxed by a learned potential and then loosely by DFT, which in a few left the potential's cell as it was.", "In our tests the cohesive energies of 22 transition metals missed by 0.4 eV per atom on average, and a compound carries its elements' errors in proportion.", "A label such as Ba1 counts that element's sites, in the structure's order.", "The formation energy is relative to bcc Ba, hcp Y (ferromagnetic in r²SCAN, unlike the real metal; the moments lower that metal by about 40 meV per Y atom), hcp Re and O₂ molecules.", "Our list of phases has no other structure of this formula, so none was compared.", "Without a U, r²SCAN can turn an insulating oxide or halide with moments into a metal.", "The magnetic orders were compared without spin–orbit coupling, which is strong on Re, and can change which is lowest.", "r²SCAN can give a metal moments that are too large, or that the real one lacks, and can choose the wrong order."], "caution": "Some of these results are doubtful; see the notes after them.", "values": {"formation_energy_eV_per_atom": -3.067, "energy_above_hull_meV_per_atom": 6, "cohesive_energy_eV_per_atom": 6.23, "band_gap_eV": 0.0, "states_at_fermi_level_per_eV_per_atom": 0.14, "unenhanced_sommerfeld_coefficient_mJ_per_K2_per_mol_of_atoms": 0.32, "density_g_per_cm3": 6.6, "volume_Å3_per_atom": 15.43, "magnetic_order": "ferromagnetic", "kind_of_order_is_decided_in_this_method": false, "net_moment_μB_per_formula_unit": 1.0, "formation_energy_with_spin_orbit_eV_per_atom": -3.065, "band_gap_with_spin_orbit_eV": 0.0, "states_at_fermi_level_with_spin_orbit_per_eV_per_atom": 0.17, "dimensions_of_bonding": 3, "is_polar": false, "nearest_neighbours_Å": {"Re–O": 1.92, "Y–O": 2.15, "Ba–O": 2.9}, "neighbours": {"Ba1": "12 O (6 at 3.02 and 6 at 3.03 Å) [BaO₁₂ cuboctahedron]", "Ba2": "12 O (3 at 2.90, 6 at 3.03 and 3 at 3.09 Å) [BaO₁₂ cuboctahedron]", "Y": "6 O (3 at 2.15 and 3 at 2.31 Å) [YO₆ octahedron]", "Re": "6 O at 1.92 Å [ReO₆ octahedron]", "O1": "2 Y at 2.15 Å (180° apart) and 4 Ba (2 at 2.90 and 2 at 3.02 Å)", "O2": "1 Re at 1.92 Å, 1 Y at 2.31 Å and 4 Ba (3 at 3.03 and 1 at 3.09 Å)"}, "shortest_distances_of_other_pairs_Å": {"Ba–Y": 3.58, "Ba–Re": 3.67}, "lowest_mixture_of_other_formulas": [{"formula": "Ba11Re4O24", "space_group": "I4_1/a", "share_of_atoms": 0.433, "formation_energy_eV_per_atom": -2.668, "structure_is_by_analogy": true}, {"formula": "BaY2O4", "space_group": "Pnma", "share_of_atoms": 0.233, "formation_energy_eV_per_atom": -3.585, "structure_is_from": "the Materials Project"}, {"formula": "Ba2YReO6", "space_group": "Fm-3m", "share_of_atoms": 0.222, "formation_energy_eV_per_atom": -2.925, "structure_is_from": "the Materials Project"}, {"formula": "Y2O3", "space_group": "Ia-3", "share_of_atoms": 0.111, "formation_energy_eV_per_atom": -3.871, "structure_is_from": "the Materials Project"}], "energy_above_that_mixture_meV_per_atom": 6}, "structure": {"cell": {"a": 6.036, "c": 7.334}, "sites": [["Ba", "1a", 0, 0, 0], ["Ba", "2d", "1/3", "2/3", 0.3153], ["Y", "2d", "1/3", "2/3", 0.8276], ["Re", "1b", 0, 0, 0.5], ["O", "3e", 0.5, 0, 0], ["O", "6i", 0.1519, 0.8481, 0.6474]], "relaxed_in": "r²SCAN", "before_relaxation": {"source": "a guess, made by putting other elements into another crystal's structure, and relaxing or resizing it with learned potentials", "space_group": "P-3m1", "cell": {"a": 6.027, "c": 7.341}, "sites": [["Ba", "1a", 0, 0, 0], ["Ba", "2d", "1/3", "2/3", 0.3144], ["Y", "2d", "1/3", "2/3", 0.8273], ["Re", "1b", 0, 0, 0.5], ["O", "3e", 0.5, 0, 0], ["O", "6i", 0.1506, 0.8494, 0.6488]]}}, "notes_on_the_results": {"notes": ["The states at the Fermi level are averaged over about 0.1 eV. Its bands overlap so little that this average may be what gives it most of them, so they and the Sommerfeld coefficient are only rough.", "Another state ties with parallel spins, which are shown by convention.", "Through its 12 O, Ba1 shares faces with 6 Ba, 6 Y and 2 Re, and corners with 12 Ba. Through its 12 O, Ba2 shares faces with 6 Ba, 5 Y and 3 Re, and corners with 12 Ba. Through its 6 O, Y shares faces with 8 Ba, and corners with 3 Y (Y–O–Y 180°) and 3 Re. Through its 6 O, Re shares faces with 8 Ba, and corners with 6 Y.", "The relaxed crystal is itself among the listed phases, one built by analogy with a form of Ba₃Lu₂MoO₉.", "The magnetic order is undecided, since the lowest states are too close to rank with confidence.", "The Re ions lie on a symmetry axis and, by a rough count from the net moment, may have their d level partly filled. Uniform strains that split it led to no clearly lower state, but no run started from a Jahn–Teller distortion that alternates from ion to ion. So r²SCAN could have missed a gap that needs such a distortion, or an order of the orbitals or charges.", "Any gap is under 0.05 eV, as the valence and conduction bands touch or nearly do.", "With spin–orbit coupling it has no gap, as the valence and conduction bands, of both spins together, overlap by at least 0.08 eV. Without it there is none, as they overlap by at least 0.02 eV. The two overlaps come from different k-points, so a change in them needn't all be the coupling's."]}, "run_times": {"relaxation_and_ground_state": ["The learned potential PET-MAD, first guess at the structure, which DFT may not use (15 atoms): 13 s on 4 vCPUs (AMD EPYC).", "r²SCAN single point, 7 runs (15 atoms): from 5 s (100 k-points, light settings) to 20 s (4×4×4 k-mesh, spin-polarised, light settings) on 4 vCPUs (AMD EPYC), summing to 96 s.", "r²SCAN single point, 7 runs (spin-polarised): from 13 s (30 atoms, 50 k-points, light settings) to 34 s (30 atoms, 243 k-points) on 16 vCPUs (AMD EPYC), summing to 2.6 min.", "r²SCAN relaxation (15 atoms, 144 k-points, spin-polarised, 6 steps): 15 s on 16 vCPUs (AMD EPYC).", "r²SCAN single point with band energies, 4 runs (15 atoms, 486 k-points, spin-polarised): from 17 s (bands at 6 k-points) to 40 s (bands at 396 k-points) on 16 vCPUs (AMD EPYC), summing to 1.7 min.", "r²SCAN single point with density of states (15 atoms, 100 k-points, 800-point k-mesh for the density of states, spin-polarised): 75 s on 16 vCPUs (AMD EPYC).", "r²SCAN+SOC single point with density of states (15 atoms, 100 k-points, 800-point k-mesh for the density of states): 46 s on 16 vCPUs (AMD EPYC).", "r²SCAN+SOC single point with band energies (15 atoms, 100 k-points, bands at 15 k-points): 22 s on 16 vCPUs (AMD EPYC).", "Together these used 2.0 vCPU-hours."]}}